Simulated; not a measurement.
{"formula": "Cs3LiSn4", "space_group": "Cmcm", "property": "Mössbauer parameters", "of": {"nucleus": "119Sn"}, "method": {"name": "r²SCAN", "program": "dft", "known_error": "In our tests its isomer shifts missed 27 measured ones by 0.12 mm/s on average, and its splittings were typically a quarter off, and too large for tin(II)."}, "notes": ["The parameters are for atoms at rest. Velocities are for the γ ray of 23.87 keV. The splitting has the sign of eQVzz, for the excited level's tabulated quadrupole moment Q of −132 mb (Stone, IAEA, INDC(NDS)-0833, 2021). A site's number counts its element's sites in the structure's order.", "The isomer shift is against CaSnO₃ or SnO₂, from the density at the nucleus by a straight line that is fitted to the measured shifts of 27 sites. How well it ranks similar crystals hasn't been tested.", "Spin–orbit coupling is left out, which can move the gradients at and beside Sn. In our tests it moved some heavy elements' by next to nothing, and Bi's in Bi₂Se₃ by over half.", "Where the asymmetry is near 1, the signs and Vzz's axis say little."], "structure": {"cell": {"a": 7.482, "b": 16.69, "c": 10.644}, "sites": [["Cs", "4c", 0, 0.2238, 0.25], ["Cs", "8f", 0, 0.3859, 0.5446], ["Li", "4a", 0, 0, 0], ["Sn", "8f", 0, 0.1594, 0.6138], ["Sn", "8g", 0.1998, 0.9667, 0.25]], "relaxed_in": "r²SCAN", "starting_structure": "a calculated one, made by putting other elements into a structure from the Materials Project or the Crystallography Open Database and relaxing it with the learned potential PET-OMat"}, "values": {"sites": {"Sn1": {"isomer_shift_mm_per_s": 2.3, "quadrupole_splitting_mm_per_s": 0.24, "Vzz_1e21_V_per_m2": -2.77, "asymmetry": 0.41, "Vzz_axis": "at 39° to its shortest bond (to Sn)"}, "Sn2": {"isomer_shift_mm_per_s": 2.33, "quadrupole_splitting_mm_per_s": -0.39, "Vzz_1e21_V_per_m2": 4.28, "asymmetry": 0.81, "Vzz_axis": "at 30° to its shortest bond (to Sn)"}}, "mean_isomer_shift_mm_per_s": 2.31}, "ground_state": {"method": "r²SCAN", "program": "dft", "energy_above_hull_meV_per_atom": 0, "magnetic_order": "none"}, "notes_on_the_results": {"notes": ["By Löwdin's projections, Sn1's valence shell holds 1.53 s and 2.77 p electrons, of which the p orbital along the axis of Vzz holds 0.97 electrons, and the two across it 0.90 each on average; Sn2's valence shell holds 1.55 s and 2.79 p electrons, of which the p orbital along the axis of Vzz holds 0.84 electrons, and the two across it 0.97 each on average. These counts move charge from anions to cations, so they compare only between sites with like neighbours, and to about 0.03 electron. In our tests an imbalance of under 0.2 electron followed the gradient poorly. In a few test crystals an s electron was worth about +3.6 mm/s of shift, and a p electron −0.4.", "The remaining notes are on the crystal's structure and ground state.", "At its size, the gap in r²SCAN is typically 20 to 40% too narrow, by our tests, and can be under half the real one."]}, "run_times": {"this_property": ["r²SCAN single point with electric field gradients (16 atoms, 72 k-points): 15 s on 4 vCPUs (AMD EPYC).", "r²SCAN single point (16 atoms, 72 k-points): 83 s on 4 vCPUs (Intel Xeon).", "Together these used 6.5 vCPU-minutes."]}}